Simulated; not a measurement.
{"formula": "MoS2", "space_group": "P6_3/mmc", "property": "point defect", "of": {"defect": "H on S's site"}, "method": {"name": "r²SCAN+rVV10 supercell at one k-point, searched from several starting structures in PBEsol, corrected for its size, and set against HSE06's band edges, with the energies of the states that are stable or nearly so from a larger supercell of 114 atoms", "program": "VASP 6.6.1, with our DFT code for the band edges and the permittivity, and pydefect 0.10.1 for the correction", "known_error": "This sort of defect wasn't checked systematically, but donors' levels deeper than 0.1 eV were 0.4 eV from measured ones on average, and anion vacancies' 0.6 eV; formation energies were 0.5 eV off for Schottky and Frenkel pairs, nearly all in halides, and a like calculation of neutral oxygen vacancies was 0.8 eV off; those tests had no larger supercell."}, "notes": ["Charges from +1 to −3 were calculated, in a supercell of 54 atoms whose images lie 9.5 Å apart. There, at one mean-value k-point, away from Γ, VASP relaxed 16 defect structures with PBEsol, and then, with r²SCAN+rVV10, the best at each charge that the defect held. A relaxation stops, often at its first step in the second functional, once it is predicted to gain under 4 meV more in the first or 8 meV in the second, and that gain is counted. One that runs out of steps may have up to 50 meV left. The size correction (after Kumagai and Oba) uses a static permittivity of 5.8 to 14.8 by axis.", "H₂ is taken as no richer than at 1000 K and 1 bar, and all else is at 0 K. Steam and hydrogen's other gaseous compounds are counted only as solids at 0 K, so in a crystal that hydrogen reduces easily the true formation energy is higher."], "caution": "Some of these results are doubtful; see the notes after them.", "values": {"host_band_gap_eV": 1.47, "stable_charges": [1, 0, -1], "transition_levels": [{"charges": "+1/0", "above_valence_band_eV": 0.28, "below_conduction_band_eV": 1.19}, {"charges": "0/-1", "above_valence_band_eV": 0.84, "below_conduction_band_eV": 0.64}], "formation_energy_with_fermi_level_at_valence_band_top_eV": {"+1": 1.64, "0": 1.92, "-1": 2.76, "-2": 4.71}, "formation_energy_with_fermi_level_in_mid_gap_eV": 1.92, "growth_for_these_energies": {"favours_the_defect": "most", "chemical_potentials_from_elements_at_0_K_eV": {"H": -0.71, "S": -1.49}, "in_equilibrium_with": ["H₂ gas at 1000 K and 1 bar", "elemental Mo"]}, "unpaired_electrons": {"+1": 0, "0": 1, "-1": 2}, "capture_of_a_carrier": {"charge_before": -1, "captures": "hole", "zero_phonon_line_eV": 0.84, "relaxation_energy_eV": 0.1, "mean_phonon_energy_meV": 35, "huang_rhys_factor": 2.8, "classical_barrier_to_nonradiative_capture_eV": 1.4, "emission_peak_if_radiative_eV": 0.74, "emission_width_at_300_K_eV": 0.18}}, "structure": {"cell": {"a": 3.173, "c": 12.435}, "sites": [["Mo", "2c", "1/3", "2/3", 0.25], ["S", "4f", "1/3", "2/3", 0.6249]], "relaxed_in": "r²SCAN+rVV10", "starting_structure": "a measured one from the Crystallography Open Database"}, "ground_state": {"method": "r²SCAN+rVV10", "program": "our DFT code", "energy_above_hull_meV_per_atom": 0, "magnetic_order": "none"}, "notes_on_the_results": {"notes": ["Aligned by the mean electrostatic potential, HSE06's valence-band top lies 0.28 eV below r²SCAN+rVV10's, and its conduction-band bottom 0.18 eV above r²SCAN+rVV10's, whose gap is 1.02 eV with the supercell's settings. Unless it is said below, a deep level stays put while those edges move, so its depth changes by that edge's shift.", "With r²SCAN+rVV10, VASP also relaxed the states that are stable or nearly so in a larger supercell, of 114 atoms whose images lie 13.8 Å apart, and corrected them likewise. That changed their energies by −0.10 eV at +1, −0.06 eV at 0 and −0.11 eV at −1. The results include those changes, while the structures, the relaxation that follows a capture and any other state's energy are the first cell's. Counting from the valence-band top, the first cell alone gave (+1/0) at 0.24 eV; (0/−1) at 0.89 eV.", "At a charge of +1, it has 3 Mo at 2.05 Å, where S had 3 Mo at 2.40 Å, and lies 0.6 Å off the site. At a charge of 0, with one unpaired electron and 83% of the atoms' spin on two Mo, it has 3 Mo at 2.04 Å, where S had 3 Mo at 2.40 Å, and lies 0.6 Å off the site. At a charge of −1, with two unpaired electrons and 87% of the atoms' spin on three Mo, it has 3 Mo at 2.00 to 2.14 Å, where S had 3 Mo at 2.40 Å, and lies 0.6 Å off the site.", "At a charge of −1 the defect can capture a hole from the valence-band top, which frees 0.84 eV. The atoms then move, by 1.0 amu^½ Å in mass-weighted distance, and give 0.10 eV to phonons, so the emission peaks at 0.74 eV. By the forces that set off that motion, the phonons' mean energy is 35 meV, and so the Huang–Rhys factor is 2.8. That makes the band 0.14 eV wide at half its height in the cold, and 0.18 eV at 300 K. The two states' parabolas cross 1.4 eV up, which is the classical barrier to capture without light. Any error in HSE06's gap passes into these energies. Stiff modes rule the phonons' mean energy, so the Huang–Rhys factor is a lower bound. In our tests in GaN, this method's emission peaks were 0.15 to 0.9 eV too low.", "These numbers aren't settled, and are only for information. With the Fermi level at the valence-band top, the formation energy came out at 6.34 eV at a charge of −3.", "At a charge of −2, where it isn't stable, the last carriers may be the band's own, which only so small a cell holds near the defect. The level (+1/0) lies inside r²SCAN's own valence band, and would leave the gap if it moved with that edge to HSE06's. Each charge's spin was chosen at a k-point that splits degenerate levels, and in PBEsol unless another came close there, so a higher one may be the true one. Only the nearest neighbours are listed, so longer bonds may be left out.", "This defect has settled charges or levels only in r²SCAN+rVV10, so no other functional confirms them.", "The remaining notes are on the crystal's structure and ground state.", "At its size, the gap in r²SCAN+rVV10 is typically 20 to 40% too narrow, by our tests, and can be under half the real one."]}, "run_times": {"this_property": ["Our DFT code, r²SCAN single point, 2 runs (6 atoms): 4 s (98 k-points) and 9 s (432 k-points) on 4 vCPUs (Intel Xeon).", "Our DFT code, r²SCAN single point with band energies, 4 runs (6 atoms): from 7 s (98 k-points, bands at 8 k-points) to 11 s (98 k-points, bands at 79 k-points) on 4 vCPUs (Intel Xeon), summing to 34 s.", "Our DFT code, HSE06 single point with band energies (6 atoms, 243 k-points, bands at 4 k-points): 47 s on 16 vCPUs (Intel Xeon).", "Our DFT code, r²SCAN DFPT Γ-point phonons, permittivity and Born charges with their ground state (6 atoms, 243 k-points, further k-points of its own for the field's response): 12 s on 16 vCPUs (Intel Xeon).", "pydefect, finite-size charge corrections, 21 runs: 2 to 4 s each on 4 vCPUs (AMD EPYC), summing to 59 s.", "Its runs, timed or not, include those on the perfect crystal, and any on an element, but not those behind its hull of competing phases."]}}